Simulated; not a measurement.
{"formula": "Pt5AgP", "space_group": "P4/mmm", "property": "phonon-limited electrical resistivity", "method": {"name": "An attempt at harmonic phonons and their coupling to the electrons by linear response in r²SCAN, without spin–orbit coupling", "program": "dft", "known_error": "In our tests, several metals that have been made had an imaginary phonon in PBEsol, and of the 48 that didn't, three had one in r²SCAN."}, "values": {"resistivity_300K_microohm_cm": null}, "structure": {"cell": {"a": 3.92, "c": 7.068}, "sites": [["Pt", "1a", 0, 0, 0], ["Pt", "4i", 0, 0.5, 0.2978], ["Ag", "1c", 0.5, 0.5, 0], ["P", "1b", 0, 0, 0.5]], "relaxed_in": "r²SCAN", "starting_structure": "a calculated one from the Materials Project"}, "ground_state": {"method": "r²SCAN", "program": "dft", "energy_above_hull_meV_per_atom": 22, "magnetic_order": "none"}, "notes_on_the_results": {"notes": ["No value is given. In r²SCAN it has an imaginary harmonic phonon, of 3.6i meV at q = (0.5, 0.5, 0.5) in the reciprocal axes of the cell that is given. The crystal may distort, or be held by its atoms' own motion, or the functional may be wrong. A mode this small can also come from too few k-points. In that phonon, Pt has 100% of the atoms' mean square displacement. That displacement is 100% in the plane of a and b. Of the mean square motion between Pt and its nearest neighbours (Pt, Ag and P), 56% is along the bonds and the rest across them. There were 2 runs, in which the phonons' mesh, the k-points and the Fermi surface's mesh stood for supercells of the following widths. At 12, 35 and 94 Å, some phonons came out imaginary between the calculated wavevectors. At 14, 27 and 110 Å, a calculated phonon was imaginary, at 3.6i meV. Spin–orbit coupling is left out, which may matter with Pt."]}, "run_times": {"this_property": ["r²SCAN single point, 2 runs (7 atoms): 5 s (96 k-points) and 25 s (810 k-points) on 4 vCPUs.", "r²SCAN relaxation (7 atoms, 384 k-points, 4 steps): 9 s on 4 vCPUs (AMD EPYC).", "r²SCAN DFPT electron–phonon coupling with its ground state, Boltzmann resistivity and Eliashberg equations, completed despite an imaginary phonon (7 atoms, 486 k-points, 18-point q-mesh, 9,216-point fine k- and q-mesh): 9.5 min on 60 vCPUs (Intel Xeon).", "r²SCAN DFPT electron–phonon coupling with its ground state, Boltzmann resistivity and Eliashberg equations, stopped early after an imaginary phonon (7 atoms, 144 k-points, 18-point q-mesh): 1.8 min on 60 vCPUs (Intel Xeon).", "Together these used 11 vCPU-hours."]}}